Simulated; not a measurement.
{"material": "C2/c Ta₂O₅(100) on P6₃mc MoN(11-20)", "what": "A dielectric film's permittivity, and the inverse capacitance of its ideal interface, calculated in r²SCAN+rVV10", "check_against_measurements": "The interface capacitance from this method failed its check against measurements, so it is only an ideal, abrupt interface's and shouldn't be taken for a real device's. On six measured capacitors it did worse than guessing, being about 60 m²/F too low for two of amorphous Al₂O₃, for which sapphire stood in, and from 7 too low to 9 too high for the others. The permittivities were far better than guessing, but also missed the bars that were set beforehand: the static one through a few crystals with soft modes, and the electronic one narrowly.", "cell": {"method": "Both lattices are from r²SCAN+rVV10 in VASP, and the electrode is strained to fit the film. This is the pair's smallest fit, whose faces needn't be those that would grow. The learned potential PET-MAD, with D3's dispersion, relaxed 48 placings and chose the endings and how the two lie. r²SCAN+rVV10 in our DFT code then relaxed the stack to 0.01 eV/Å, within any symmetry that it nearly had, and with the electrode's last 3 Å held where that potential left it. The DFT runs have no spin. It wasn't searched for unstable modes, and nothing tests whether the two would react.", "film": {"bulk_lattice_lengths_A": [12.798, 4.838, 5.511], "atoms": 112, "thickness_between_outer_atoms_A": 23.6, "plane_at_the_interface_before_relaxing": "4 O"}, "electrode": {"bulk_lattice_lengths_A": [5.733, 5.733, 5.637], "atoms": 64, "thickness_between_outer_atoms_A": 10.4, "plane_at_the_interface_before_relaxing": "4 Mo and 4 N", "strain_in_the_plane": "−2.2% and −2.6%"}, "shortest_distance_across": "2.04 Å, from the electrode's Mo to the film's O"}, "warnings": ["This is the B form of Ta₂O₅, which is made under pressure, and not the form of usual films."], "definitions": "The permittivity is along the film's normal. For a film of thickness t, 1/C per area is t/(ε ε₀) plus this one interface's inverse capacitance, and a capacitor's other interface adds its own. t counts from where the film would begin if all its atoms had the density of its middle, and each Å by which that plane is moved into the film adds 11.29/ε m²/F. A negative value only means that the film acts thinner than t. The added oxide thickness is the same quantity in Å of SiO₂. The electrode's imperfect screening is included. A small part of that, the Fermi level's rise within its bands, was worked out from its levels outside the program. Here t counts from 0.87 Å above the electrode's highest atom. Our DFT code's own output counts t from the input's dielectric_boundary, midway between the two sides, and lacks that small part, so it prints another value.", "with_relaxed_ions": {"method": "r²SCAN+rVV10, on 5×3 k-points with 0.15 eV of Gaussian smearing. A charged sheet over the film draws in 3×10¹² electrons per cm², and the values come from a straight line through the potential's change in the film. The ions relax in its field, at 0 K, with the film free along its normal and in shear but clamped in its plane. Constant forces cancel those that the first relaxation left.", "program": "Our DFT code (PAW, 500 eV)", "known_error": "The permittivity was a median of 4% from measurements at room temperature, on 39 crystals, but four of the five measured above 30 came out 18 to 110% too high. The inverse capacitance failed its check, and in trials on about 40 stacks a thicker film, a tighter relaxation or an electrode's finer k-mesh moved it by up to 0.8 m²/F, but for one that then fell into another structure.", "warnings": ["Some of these results are doubtful; see the notes after them."], "errors_from_the_lines_bend_and_any_leak_alone": {"permittivity": 3.0, "inverse_capacitance_m2_per_F": 0.6}, "static_permittivity": 28.0, "inverse_interface_capacitance_m2_per_F": -0.6, "added_oxide_thickness_A": -0.2, "notes_on_the_results": {"warnings": ["The gate stack's results may be inaccurate because the permittivity varies by 11.9% near the middle of the film. Use a thicker film of one material."]}}, "with_frozen_ions": {"method": "r²SCAN+rVV10, on 5×3 k-points with 0.15 eV of Gaussian smearing. A charged sheet over the film draws in 3×10¹² electrons per cm², and the values come from a straight line through the potential's change in the film. The ions are frozen.", "program": "Our DFT code (PAW, 500 eV)", "known_error": "The permittivity was 5% too high on average, against 36 measured crystals. This inverse capacitance wasn't compared with measurements. A k-mesh twice as fine moved it by up to 0.3 m²/F on ten electrodes. VASP repeated it within 0.5 on five of the six stacks that had a value in both codes.", "errors_from_the_lines_bend_and_any_leak_alone": {"permittivity": 0.04, "inverse_capacitance_m2_per_F": 0.2}, "electronic_permittivity": 5.12, "inverse_interface_capacitance_m2_per_F": -0.3, "added_oxide_thickness_A": -0.1}, "bulk_crystal": {"method": "The dielectric response of the film's bulk crystal in r²SCAN+rVV10, along the film's normal, at 0 K and in a fixed cell", "program": "our DFT code", "known_error": "Against measurements, the electronic value was 5% too high on average (41 crystals). The static one was a median of 5% off (43), but up to 60% too high where a mode is soft, and over three times too high in rutile.", "pressure_at_this_lattice_GPa": 0.1, "static_permittivity": 28.0, "electronic_permittivity": 5.12}, "structure": {"about": "As relaxed above. The first 112 atoms are the film's.", "cell_in_the_plane_A": [[0.0, 5.511], [-9.676, 0.0]], "symbols": "O O Ta Ta O O O O O O Ta Ta O O O O Ta Ta O O O O O O Ta Ta O O O O Ta Ta O O O O O O Ta Ta O O O O Ta Ta O O O O O O Ta Ta O O O O Ta Ta O O O O O O Ta Ta O O O O Ta Ta O O O O O O Ta Ta O O O O Ta Ta O O O O O O Ta Ta O O O O Ta Ta O O O O O O Ta Ta O O Mo Mo N N N N Mo Mo Mo Mo Mo Mo N N N N Mo Mo N N N N Mo Mo Mo Mo Mo Mo N N N N Mo Mo N N N N Mo Mo Mo Mo Mo Mo N N N N Mo Mo N N N N Mo Mo Mo Mo Mo Mo N N N N", "positions_A": "-2.24 3.43 41.58; -2.53 0.67 41.58; -1.31 1.92 40.78; -3.46 4.67 40.78; -0.10 0.41 40.73; -4.66 3.16 40.74; -2.87 4.77 38.98; -1.90 2.01 38.98; -4.52 1.13 37.64; -0.24 3.88 37.64; -3.58 5.11 37.25; -1.19 2.35 37.25; -2.73 3.31 36.44; -2.03 0.56 36.44; -4.45 5.00 35.33; -0.31 2.25 35.33; -3.61 3.20 34.52; -1.15 0.45 34.52; -2.66 1.68 34.13; -2.10 4.43 34.13; -0.43 0.81 32.78; -4.33 3.57 32.78; -2.10 2.70 31.43; -2.66 -0.06 31.43; -1.15 1.17 31.05; -3.61 3.93 31.05; -0.31 4.88 30.24; -4.45 2.13 30.24; -2.03 1.06 29.13; -2.73 3.82 29.13; -1.19 4.77 28.32; -3.57 2.02 28.32; -0.24 3.25 27.93; -4.52 0.49 27.93; -2.85 2.38 26.58; -1.91 5.14 26.58; -4.51 4.27 25.23; -0.23 1.51 25.23; -3.56 2.74 24.85; -1.18 -0.01 24.85; -2.72 0.94 24.04; -2.03 3.70 24.04; -4.44 2.63 22.92; -0.31 -0.12 22.93; -3.60 0.83 22.11; -1.15 3.59 22.12; -2.66 4.81 21.73; -2.09 2.05 21.73; -0.46 3.94 20.38; -4.27 1.18 20.37; -1.99 0.38 18.94; -2.73 3.13 18.89; -1.19 4.21 18.64; -3.54 1.44 18.62; -0.33 2.45 17.99; -4.42 5.20 17.99; -7.07 3.43 41.58; -7.37 0.67 41.58; -6.15 1.92 40.78; -8.30 4.68 40.78; -4.94 0.41 40.73; -9.50 3.16 40.73; -7.70 4.77 38.98; -6.74 2.01 38.98; -9.36 1.13 37.64; -5.08 3.88 37.64; -8.41 5.11 37.25; -6.03 2.35 37.25; -7.57 3.31 36.44; -6.87 0.56 36.44; -9.29 5.00 35.33; -5.15 2.25 35.33; -8.45 3.20 34.52; -5.99 0.45 34.52; -7.50 1.68 34.13; -6.94 4.43 34.13; -5.27 0.81 32.78; -9.17 3.57 32.78; -6.94 2.70 31.43; -7.50 -0.06 31.43; -5.99 1.17 31.05; -8.45 3.93 31.05; -5.15 4.88 30.24; -9.29 2.13 30.24; -6.87 1.06 29.13; -7.57 3.82 29.13; -6.03 4.77 28.32; -8.41 2.02 28.32; -5.08 3.25 27.93; -9.36 0.49 27.93; -7.68 2.38 26.59; -6.74 5.14 26.58; -9.35 4.27 25.23; -5.07 1.51 25.23; -8.40 2.74 24.85; -6.02 -0.02 24.85; -7.56 0.94 24.04; -6.86 3.70 24.04; -9.28 2.63 22.93; -5.15 -0.12 22.92; -8.44 0.83 22.12; -5.98 3.59 22.11; -7.50 4.81 21.73; -6.93 2.05 21.73; -5.31 3.93 20.37; -9.11 1.18 20.37; -6.84 0.37 18.90; -7.58 3.12 18.95; -6.05 4.18 18.61; -8.38 1.44 18.63; -5.16 2.45 17.98; -9.24 5.20 17.97; -7.17 0.20 6.19; -2.34 2.93 6.20; -0.80 1.52 6.00; -8.67 4.36 6.02; -5.64 1.60 6.00; -3.83 4.28 6.02; -2.28 0.17 6.26; -7.12 2.97 6.26; -4.74 0.19 7.18; -4.76 2.94 7.52; -9.57 2.94 7.18; -9.60 0.18 7.51; -1.52 4.25 7.52; -7.97 1.55 7.50; -6.36 4.39 7.52; -3.13 1.57 7.50; -2.26 0.19 8.90; -7.10 2.93 8.89; -5.51 1.48 8.88; -3.98 4.41 8.91; -0.67 1.65 8.88; -8.82 4.22 8.90; -7.19 0.17 9.07; -2.35 2.96 9.07; -9.57 0.19 10.23; 0.02 2.95 10.43; -4.72 2.93 10.24; -4.85 0.18 10.44; -6.42 4.22 10.46; -3.12 1.47 10.44; -1.57 4.40 10.46; -7.95 1.63 10.44; -7.11 0.20 11.84; -2.33 2.94 11.85; -0.70 1.49 11.79; -8.81 4.39 11.81; -5.53 1.66 11.80; -3.98 4.29 11.79; -2.35 0.18 12.06; -7.22 2.95 12.06; -4.77 0.19 13.18; -4.77 2.95 13.29; -9.59 2.93 13.17; -0.01 0.17 13.30; -1.58 4.23 13.41; -7.98 1.49 13.40; -6.40 4.37 13.41; -3.13 1.60 13.41; -2.32 0.19 14.85; -7.21 2.94 14.86; -5.56 1.56 14.71; -4.00 4.36 14.74; -0.72 1.62 14.72; -8.83 4.34 14.72; -7.17 0.18 14.96; -2.38 2.95 14.98; -9.67 0.16 16.01; 0.10 2.92 16.04; -4.72 2.90 16.02; -4.88 0.13 16.05; -6.40 4.25 16.42; -3.20 1.50 16.39; -1.53 4.32 16.41; -8.04 1.56 16.40"}, "run_times": ["structure search with the learned potential PET-MAD and D3 (176 atoms): 320 s on 16 vCPUs (Intel Xeon).", "r²SCAN+rVV10 relaxation of the stack in our DFT code (176 atoms): 1,764 s on 32 vCPUs (AMD EPYC).", "r²SCAN+rVV10 gating of the stack with frozen ions in our DFT code (176 atoms): 735 s on 32 vCPUs (AMD EPYC).", "r²SCAN+rVV10 gating of the stack with relaxed ions in our DFT code (176 atoms): 3,680 s on 60 vCPUs (AMD EPYC).", "r²SCAN+rVV10 dielectric response of the bulk crystal in our DFT code (14 atoms): 169 s on 16 vCPUs (AMD EPYC)."]}